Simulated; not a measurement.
{"formula": "Y2Ta3Ge4", "space_group": "P2_1/c", "property": "Bader charges", "method": {"name": "r²SCAN, with Bader's analysis of the density", "program": "our DFT code", "known_error": "In our tests on over 100 crystals, our DFT code's and VASP's mean charges of an element differed by 0.01 e in the median, and by about 0.3 e at most, in perchlorates, where our DFT code's match a calculation with all the electrons."}, "notes": ["Sites are numbered by element in the order of the structure's list, and are given only where an element's atoms differ by 0.05 e or more.", "A Bader charge is not an oxidation state: in a salt it's usually smaller, and in an alloy it also counts how the atoms share the space.", "Our own script averages the atoms' charges, and gives any maximum of the density on a bond between two like atoms of a non-metal or metalloid to those atoms.", "Electrons between the atoms, as in an electride, count as an atom's unless the density has a maximum there.", "The values leave out spin–orbit coupling."], "structure": {"cell": {"a": 7.128, "b": 7.121, "c": 7.002, "beta": 109.55}, "sites": [["Y", "4e", 0.3135, 0.1707, 0.4417], ["Ta", "2a", 0, 0, 0], ["Ta", "4e", 0.2436, 0.6746, 0.254], ["Ge", "4e", 0.0087, 0.1313, 0.634], ["Ge", "4e", 0.4148, 0.5382, 0.6428]], "relaxed_in": "r²SCAN", "starting_structure": "a calculated one from the Alexandria database"}, "values": {"mean_charges_e": {"Y": 1.56, "Ta": 0.76, "Ge": -1.35}, "charges_of_unlike_sites_e": {"Ta1": 0.68, "Ta2": 0.8, "Ge1": -1.3, "Ge2": -1.4}, "mean_basin_volumes_Å3": {"Y": 15.0, "Ta": 17.3, "Ge": 21.4}}, "ground_state": {"method": "r²SCAN", "program": "our DFT code", "energy_above_hull_meV_per_atom": 0, "magnetic_order": "none"}, "run_times": {"this_property": ["Our DFT code, r²SCAN single point with Bader charges (18 atoms, 280 k-points): 38 s on 16 vCPUs (AMD EPYC)."]}}